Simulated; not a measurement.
{"series": "Core levels after a step on bare β-Ga₂O₃(010): HY dissociates at a bond to H", "what_changes": "the molecule HY", "about": "These values are gathered from the members' own records, and the series may have further members that aren't given here. A pair of members is compared in the methods that have both. The methods disagree on it if two put it in opposite orders, each by more than any stated margin, and it's otherwise too close to tell if one is within that margin. Signs are counted likewise. A percentage is null where the mean size is within the margin. Agreement between methods doesn't show that they're right.", "quantities": [{"quantity": "shift from the substrate's own line, of a surface atom that the species has changed, in eV", "methods_and_checks": ["Plane-wave PAW DFT in VASP 6.6.1, as the difference of total energies with and without a core hole, corrected on a surface for the hole's periodic images. Each functional takes the same structure, which r²SCAN+rVV10 in our DFT code relaxed, mostly from a learned potential's proposal. Each element's binding energies are tied to one measured line, so the functionals' agreement on their size shows little, and it's their changes between members that test them. The runs have a frozen core, and on our test molecules r²SCAN's 2p shifts of Al, Si, P and S were on average 6 to 7% larger than all-electron PySCF's, by up to 0.6 eV, and some metals' were off by as large a share or more. A small shift whose initial- and final-state parts nearly cancel can be off by a larger one. A member with unlike atoms of an element gives the sort that its note names. Unless the quantity names an element, that atom can be of another element from one member to the next, as the one that binds comes first. Outside metals each face has its own zero, its vacuum level, so a change of binding energy between faces includes that of their potentials, and spectra wouldn't show it as it stands. Members can differ in their site and coverage, and their own records have the known errors."], "members": [{"member": "H₂", "note": "2p3/2 of surface Ga bonded to H and 3 O; its sort is unchecked against measurements", "r²SCAN": 0.09, "HSE06": 0.02, "PBEsol": 0.14}, {"member": "H₂O", "note": "2p3/2 of surface Ga bonded to 3 O, and to O of the species; the mean of 1 at 0.20 and 1 at 0.76 in r²SCAN; its sort is unchecked against measurements", "r²SCAN": 0.48, "HSE06": 0.48, "PBEsol": 0.5}, {"member": "NH₃", "note": "2p3/2 of surface Ga bonded to 3 O, and to N of the species; the mean of 1 at -0.07 and 1 at 0.74 in r²SCAN; its sort is unchecked against measurements", "r²SCAN": 0.33, "HSE06": 0.31, "PBEsol": 0.37}], "agreement": {"margin": 0.1, "all methods": {"on_each_member's_sign": {"agree": 2, "disagree": 0, "too_close_to_tell": 1}, "on_each_pair's_order": {"agree": 3, "disagree": 0}}, "HSE06 against r²SCAN": {"on_each_member's_sign": {"agree": 2, "disagree": 0, "too_close_to_tell": 1}, "on_each_pair's_order": {"agree": 3, "disagree": 0}, "mean_difference": -0.03, "mean_absolute_difference_as_percent_of_the_mean_size": 10.0, "mean_absolute_difference_in_changes_between_members_as_percent_of_their_mean_size": 17.9}, "PBEsol against r²SCAN": {"on_each_member's_sign": {"agree": 2, "disagree": 0, "too_close_to_tell": 1}, "on_each_pair's_order": {"agree": 3, "disagree": 0}, "mean_difference": 0.0367, "mean_absolute_difference_as_percent_of_the_mean_size": 12.2, "mean_absolute_difference_in_changes_between_members_as_percent_of_their_mean_size": 7.7}}}]}